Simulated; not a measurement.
{"formula": "ZrTiCSe", "space_group": "P-3m1", "property": "electric field gradients and quadrupole couplings", "method": {"name": "r²SCAN", "program": "dft", "known_error": "In our tests on 74 crystals, 83 quadrupole couplings of various elements lay typically 10% from the measured ones, and within 25% four times in five, though small ones can be far off."}, "notes": ["The gradients are for atoms at rest. Vzz is the tensor's principal value of largest size. A coupling is the size of eQVzz/h, for the isotope's tabulated quadrupole moment Q (Stone, IAEA, INDC(NDS)-0833, 2021). A site's number counts its element's sites in the structure's order."], "values": {"sites": {"Zr": {"Vzz_1e21_V_per_m2": 1.41, "asymmetry": 0.0, "isotope": "91Zr", "quadrupole_coupling_size_MHz": 6.02, "highest_NQR_line_MHz": 1.81}, "Ti": {"Vzz_1e21_V_per_m2": 1.13, "asymmetry": 0.0, "Vzz_axis": "along c", "isotope": "49Ti", "quadrupole_coupling_size_MHz": 6.73, "highest_NQR_line_MHz": 1.44}, "C1": {"Vzz_1e21_V_per_m2": 0.44, "asymmetry": 0.0}, "C2": {"Vzz_1e21_V_per_m2": 0.25, "asymmetry": 0.0}, "Se": {"Vzz_1e21_V_per_m2": 6.45, "asymmetry": 0.0}}}, "structure": {"cell": {"a": 3.384, "c": 12.089}, "sites": [["Zr", "2d", "1/3", "2/3", 0.1023], ["Ti", "2d", "1/3", "2/3", 0.4132], ["C", "1a", 0, 0, 0], ["C", "1b", 0, 0, 0.5], ["Se", "2d", "1/3", "2/3", 0.7353]], "relaxed_in": "r²SCAN", "starting_structure": "a calculated one from the Open Quantum Materials Database"}, "ground_state": {"method": "r²SCAN", "program": "dft", "energy_above_hull_meV_per_atom": 29, "magnetic_order": "none"}, "notes_on_the_results": {"notes": ["At Zr, C1, C2 and Se, a coarser mesh of k-points may change the gradient by up to a quarter, or by 0.04 × 10²¹ V/m² where it is small."]}, "run_times": {"this_property": ["r²SCAN single point with electric field gradients, 2 runs (8 atoms): 9 s (1,800 k-points) and 11 s (4,032 k-points) on 16 vCPUs (AMD EPYC)."]}}